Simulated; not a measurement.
{"film": "amorphous InGaZnO₄ (cooled at 3 K/ps)", "defect": "one N in place of an O", "series": "N atoms in place of O in amorphous InGaZnO₄ (cooled at 3 K/ps), from site to site", "method": "Plane-wave PAW DFT in our DFT code, at the one k-point (¼, ¼, ¼) and at the film's own fixed lattice. r²SCAN found the structures, with the middle of a smooth cutoff at 330 eV in the searches and then at 540 eV. HSE06, DD-PBE0 and HISS are single points at those structures, at 510 eV. DD-PBE0 has 1/ε∞ = 0.275 of exact exchange, by the film's calculated ε∞, and HISS is a double range-separated hybrid. An even number of electrons was relaxed without spin, and then tested for a lower magnetic state in r²SCAN, but not in the hybrids. \"HSE06, relaxed\" is no single point, but has each structure converged again in HSE06. At each charge DFT relaxed starting structures about the site. Where a first round of those gave a form of the wanted sort, with an even number of electrons, a learned potential proposed more. The lowest form of that sort was taken, which needn't be the lowest in the cell. Where hops were searched, it then settled, step by step, into any lower minimum that it reaches with its charge kept, either over less than 0.2 eV or, if that minimum is no hop away, by a way no higher than its lowest hop. The film wasn't annealed about it. At −1 it's the ion N³⁻ at the chosen O's site, or within 2.5 Å of it. At 0 that N has one hole, and at +1 it's bonded to a neighbouring O, wherever the two then lie. A lone N with two holes, or one that is bonded to several O, wasn't searched. A single hole counts as trapped if two atoms have at least 0.45 of its spin in r²SCAN, by Hirshfeld's moments. r²SCAN tends to spread a hole, and to distort the film too little about it. It may find none where a hybrid would, and the hybrids' single points may bind one too weakly. That, or a missed form, would make the correlation energy U too low. A formation energy has the Fermi level at the same method's conduction edge, counts N from ½N₂ and O from ½O₂ at rest, and has Kumagai and Oba's correction for a charge's images. A level (q/q′) is the Fermi level at which those charges' lowest forms tie. Unless they say otherwise, levels are counted from the same method's conduction edge in the perfect cell, with its atoms at rest, so a positive one is in the band. The valence edge is that cell's highest filled level, and a level under it means that the holes would rather be in the band. Two charges' forms may lie at different places, and what is calculated from both then includes the energy of that move. The edges are from a 2×2×2 mesh through Γ. Electrons that spread over more than a quarter of the atoms are the band's, and give no value. Atoms' charges and spins, lengths and harmonic wavenumbers are r²SCAN's, the last with all but the defect's own atoms held. A free energy adds the ideal gases, those atoms' modes and an O₂'s spin states, less the chosen O's three modes for each O of the film that those atoms include or replace, and no other change in the film's vibrations or edges. To see whether the glass itself had relaxed, each of r²SCAN's forms was undone and relaxed, which can miss a gain. A form one hop away wasn't, and may include one. It's the end of a hop that was recorded, and others may end lower. In, Ga and Zn count as bonded to O, F or N within 2.65, 2.35 and 2.5 Å, and to Cl within 0.35 more. Two anions are bonded within 2.1 Å, or 2.3 with Cl. A metal's count of O leaves out an added O₂. Its bond to O is broken or made if it passes that length by 0.15 Å on both sides. Coordinates are in Å from the middle of the defect's anions, or from the O that has most of a lone hole, as are a form's distances to the chosen site and to other forms. The film's change leaves out any atom that is added or taken out, with its bonds.", "film's_making": "The film is modelled by 8 cubic, periodic and stoichiometric cells of 168 atoms, with no surface and no hydrogen of their own. A learned potential cooled each from a melt, at 3 K/ps from 1,900 to 700 K, at no pressure. r²SCAN relaxed the cells to zero pressure, though a cube keeps a shear stress of about 1 GPa, and aged them: it put a vacancy (neutral, and +2) or a proton at each O, or a hydride beside each metal atom, relaxed, undid that and relaxed again, and kept any form that was over 0.04 eV lower with no O–O or metal–metal bond. A wider search can still find lower ones. A sputtered or ALD film isn't made so, and its structure may differ.", "known_errors": "At 30 sites of ten such defects in three compositions, r²SCAN's search was repeated with up to twice the starts and other random shakes. Of their 55 forms, 51 kept their energy within 0.05 eV. The other four differed by 0.3 to 0.5 eV (20 to 35% of r²SCAN's mean gap), two each way, so a search can miss a lower form. In cells four times as large, relaxed again in r²SCAN at the lower cutoff and with no new search, 55 formation energies moved by 0.13 eV, and 39 levels by 0.12 (root mean squares; both about 9% of that gap). Those of charged added O, of two holes and of two trapped electrons moved by up to 0.5. At the same structures, 16 r²SCAN levels differed in VASP by 0.04 eV, and 47 formation energies by 0.08 (root mean squares; 3 and 6% of that gap). From each method's conduction edge, 27 two-electron levels of added O, and of N, F or Cl in an O's place, lay on average 0.60 eV higher in r²SCAN than in the RPA with G₀W₀'s edge, and 0.42 higher in HSE06 (20 and 14% of G₀W₀'s gap). DD-PBE0's and HISS's differed from the RPA's by 2 and 4% of it (root mean squares).", "lab_check": "No energy or level of this defect in an amorphous film was compared with a measurement, so those and their trends with composition are unchecked. In crystals, the enthalpies of making Zn₃N₂, GaN and InN from their metals' oxides and N₂, with O₂ given off, were compared with measured ones, at 298 K and with r²SCAN's harmonic modes. HSE06's were 8% too low (0.39 eV for each N; a root mean square), which misses our bar of 0.2 eV, DD-PBE0's 8%, r²SCAN's 6% and HISS's 3%. HSE06's changes between metals were off by 22% of the measured changes, within our bar of 50%. In crystalline ZnO, the (0/−1) level's depth under the conduction edge was compared with a measured optical threshold. HSE06's was 45% too shallow (0.95 eV), which misses our bar of 0.3 eV, r²SCAN's 72%, DD-PBE0's 30% and HISS's 27%, though a threshold can overstate a level's depth. There HSE06 puts most of the neutral form's hole on N, as is observed. The level's change between oxides is unchecked. HSE06's gap of amorphous InGaZnO₄ is 21% under measured ones, and DD-PBE0's and HISS's are 8 to 9% over.", "cell": {"atoms": "In24 Ga24 Zn24 O96", "side_Å": 12.86, "film's_density_g/cm³": 5.88}, "site": "cell 1, site 120 (InGaZn2), an O that was chosen at random, apart from its cell's others", "that_O_in_the_perfect_film": {"its_metals_(and_how_many_O_each_has)": "Ga at 1.85 Å (4 O), Zn at 1.97 Å (4 O), Zn at 2.14 Å (5 O), In at 2.21 Å (5 O)", "Bader_charge_e": -1.3, "electron's_potential_energy_over_the_mean_at_O_eV": -0.38, "atoms_within_3.5_Å_of_it_xyz": "O 0.00 0.00 0.00; Ga -0.41 -1.62 -0.80; Zn -1.28 0.04 1.49; Zn 0.29 1.42 -1.58; In 1.91 0.57 0.94; O 1.66 2.30 -0.36; O -2.10 -1.32 -1.45; O 1.24 0.01 -2.62; O 0.07 -2.84 0.54; O 1.67 -0.99 2.23; O -1.58 2.07 -1.45; Zn -2.77 0.52 -1.09; O -0.56 2.63 1.53; O -2.83 1.17 0.78; O 0.53 -2.69 -1.97; O -2.01 -1.57 2.38; O -0.64 0.57 3.39"}, "cell's_gap_eV": {"r²SCAN": 1.43, "HSE06": 2.54, "DD-PBE0": 3.48, "HISS": 3.46, "HSE06, relaxed": 2.58}, "calculated_static_permittivity_in_the_correction": 12.8, "charges": [{"charge": "+1", "starting_structures": "42, of which 1 shared their charge with a band, or had no bond to hold it", "it_is": "N bonded to an O", "bonds": ["O–N at 1.526 Å"], "its_anions": [{"atom": "O", "its_metals_(and_how_many_O_each_has)": "In at 2.28 Å (6 O), In at 2.34 Å (6 O), In at 2.46 Å (6 O)", "Bader_charge_e": -0.9}, {"atom": "N", "its_metals_(and_how_many_O_each_has)": "Ga at 1.90 Å (3 O), Zn at 1.99 Å (3 O), In at 2.29 Å (4 O)", "Bader_charge_e": -0.89}], "from_the_chosen_site_Å": 1.8, "film's_change": {"furthest_move": "O by 0.89 Å", "move_over_0.5_Å": "6 O, 2 In, 1 Ga and 1 Zn", "bonds_broken": "2 In–O, 3 Ga–O and 1 Zn–O", "bonds_made": "4 In–O, 2 Ga–O and 2 Zn–O"}, "atoms_within_3.5_Å_xyz": "O 0.14 -0.72 0.20; N -0.14 0.72 -0.20; Ga -0.53 0.44 -2.04; Zn -1.69 1.40 0.86; In 1.56 2.17 0.32; In 2.06 -1.23 1.32; O 1.94 0.78 1.86; In -1.42 -1.99 1.39; O 0.32 -1.08 -2.63; In 0.71 -2.61 -1.27; O -2.46 -0.14 1.87; O -2.36 0.39 -2.29; O 0.46 -2.34 2.41; O 0.64 1.55 -3.07", "its_own_atoms'_wavenumbers_cm⁻¹": [745, 661, 520, 375, 330, 292], "formation_energy_eV": {"r²SCAN": 5.69, "HSE06": 5.86, "DD-PBE0": 6.29, "HISS": 6.5, "HSE06, relaxed": 5.88}, "of_which_the_images'_correction_in_r²SCAN_eV": 0.11, "to_add_for_a_free_energy_eV": {"against": "1 bar of N₂ and 0.2 bar of O₂"}}, {"charge": "0", "starting_structures": "7, of which 1 shared their charge with a band, or had no bond to hold it", "its_anions": [{"atom": "N", "its_metals_(and_how_many_O_each_has)": "Ga at 1.89 Å (3 O), Zn at 1.94 Å (3 O), In at 2.20 Å (4 O), Zn at 2.26 Å (4 O)", "Bader_charge_e": -1.21, "spin": 0.65}], "atoms_with_at_least_0.1_of_the_hole's_spin": [{"atom": "N", "its_metals_(and_how_many_O_each_has)": "Ga at 1.89 Å (3 O), Zn at 1.94 Å (3 O), In at 2.20 Å (4 O), Zn at 2.26 Å (4 O)", "Bader_charge_e": -1.21, "spin": 0.65, "is_the_defect's_own_atom": true}], "from_the_chosen_site_Å": 0.1, "film's_change": {"furthest_move": "O by 0.09 Å"}, "atoms_within_3.5_Å_xyz": "N 0.00 0.00 0.00; Ga -0.45 -1.59 -0.91; Zn -1.33 0.03 1.41; In 1.92 0.64 0.86; Zn 0.33 1.48 -1.67; O 1.63 -0.95 2.13; O 0.02 -2.82 0.44; O 1.67 2.37 -0.45; O -1.55 2.05 -1.50; O 1.23 0.06 -2.71; O -2.17 -1.33 -1.55; Zn -2.80 0.53 -1.14; O -0.58 2.74 1.47; O -2.87 1.21 0.71; O 0.48 -2.66 -2.09; O -0.68 0.61 3.31; O -2.08 -1.55 2.32", "formation_energy_eV": {"r²SCAN": 4.54, "HSE06": 4.69, "DD-PBE0": 4.71, "HISS": 4.82, "HSE06, relaxed": 4.67}}, {"charge": "−1", "starting_structures": "21", "it_is": "a nitride ion", "its_anions": [{"atom": "N", "its_metals_(and_how_many_O_each_has)": "Ga at 1.84 Å (3 O), Zn at 1.92 Å (3 O), Zn at 2.01 Å (4 O), In at 2.14 Å (4 O)", "Bader_charge_e": -1.55}], "from_the_chosen_site_Å": 0.04, "film's_change": {"furthest_move": "O by 0.21 Å"}, "atoms_within_3.5_Å_xyz": "N 0.00 0.00 0.00; Ga -0.37 -1.63 -0.78; Zn -1.25 -0.06 1.45; Zn 0.28 1.31 -1.50; In 1.87 0.48 0.92; O 1.71 2.31 -0.38; Zn -2.70 0.43 -1.06; O 1.25 -0.03 -2.67; O -2.13 -1.46 -1.46; O 0.09 -2.92 0.55; O -1.62 2.05 -1.47; O 1.85 -1.05 2.32; O -2.84 1.15 0.78; O -0.59 2.71 1.55; O 0.52 -2.74 -1.98; O -0.65 0.52 3.38; Ga -1.86 2.94 0.18", "its_own_atoms'_wavenumbers_cm⁻¹": [708, 604, 475], "highest_filled_Kohn–Sham_level,_where_it's_over_the_valence_edge_and_lies_at_the_defect,_from_the_conduction_edge_eV": {"r²SCAN": -0.72, "HSE06": -1.68, "DD-PBE0": -2.59, "HISS": -2.47, "HSE06, relaxed": -1.72}, "formation_energy_eV": {"r²SCAN": 3.92, "HSE06": 3.71, "DD-PBE0": 3.34, "HISS": 3.56, "HSE06, relaxed": 3.67}, "of_which_the_images'_correction_in_r²SCAN_eV": 0.12, "to_add_for_a_free_energy_eV": {"against": "1 bar of N₂ and 0.2 bar of O₂", "100 °C": -0.05}}], "between_the_charges'_forms_in_r²SCAN_Å": {"+1 and 0": 1.7, "+1 and −1": 1.8, "0 and −1": 0.1}, "levels_from_the_conduction_edge_eV": {"(+1/−1)": {"r²SCAN": -0.88, "HSE06": -1.07, "DD-PBE0": -1.47, "HISS": -1.47, "HSE06, relaxed": -1.11}, "(+1/0)": {"r²SCAN": -1.15, "HSE06": -1.17, "DD-PBE0": -1.58, "HISS": -1.68, "HSE06, relaxed": -1.21}, "(0/−1)": {"r²SCAN": -0.62, "HSE06": -0.98, "DD-PBE0": -1.37, "HISS": -1.27, "HSE06, relaxed": -1.01}}, "those_levels_over_the_valence_edge_eV": {"(+1/−1)": {"r²SCAN": 0.54, "HSE06": 1.47, "DD-PBE0": 2.0, "HISS": 1.98, "HSE06, relaxed": 1.48}, "(+1/0)": {"r²SCAN": 0.28, "HSE06": 1.37, "DD-PBE0": 1.9, "HISS": 1.78, "HSE06, relaxed": 1.38}, "(0/−1)": {"r²SCAN": 0.81, "HSE06": 1.56, "DD-PBE0": 2.11, "HISS": 2.19, "HSE06, relaxed": 1.58}}, "correlation_energy_U,_the_second_electron's_level_less_the_first's_eV": {"r²SCAN": 0.53, "HSE06": 0.19, "DD-PBE0": 0.21, "HISS": 0.41, "HSE06, relaxed": 0.2}, "stablest_of_these_charges_at_the_conduction_edge,_before_any_hop": {"r²SCAN": "−1", "HSE06": "−1", "DD-PBE0": "−1", "HISS": "−1", "HSE06, relaxed": "−1"}, "those_methods_agree_on_it": true, "formation_energy_of_this_site's_bare_vacancy,_before_any_settling_elsewhere,_by_charge_eV": {"+2": {"r²SCAN": 3.96, "HSE06": 4.01, "DD-PBE0": 4.83, "HISS": 4.91, "HSE06, relaxed": 4.09}, "0": {"r²SCAN": 4.03, "HSE06": 3.86, "DD-PBE0": 3.92, "HISS": 4.3, "HSE06, relaxed": 3.86}}, "energy_of_filling_it_from_½N₂,_with_electrons_at_the_conduction_edge_eV": {"from charge 0 to −1": {"r²SCAN": -0.11, "HSE06": -0.15, "DD-PBE0": -0.57, "HISS": -0.74, "HSE06, relaxed": -0.2}, "from charge +2 to −1": {"r²SCAN": -0.04, "HSE06": -0.3, "DD-PBE0": -1.48, "HISS": -1.36, "HSE06, relaxed": -0.42}}, "notes": ["At charge +1, the film doesn't go back once the defect is undone, but in r²SCAN stays 0.12 eV over where it began."], "note_on_the_runs": "A run of rough relaxations has up to four, with the time of all and the steps of the longest.", "run_times": ["rough r²SCAN relaxations of a search, in our DFT code, 34 runs (168 atoms): 62 to 2,752 s each on 4 vCPUs (AMD EPYC, Intel Xeon).", "relaxations with a learned potential, and not DFT, 2 runs (168 atoms): 5 to 7 s each on one shared H100.", "r²SCAN relaxation and single point, in our DFT code, 5 runs (168 atoms): 177 to 393 s each on 8 vCPUs (AMD EPYC, Intel Xeon).", "single points in HSE06, DD-PBE0, HISS, with the search for lower states, in our DFT code, 3 runs (168 atoms): 42 to 106 s each on one H100.", "HSE06 relaxation and single point, in our DFT code, 3 runs (168 atoms): 24 to 55 s each on one H100.", "r²SCAN force constants by finite differences, in our DFT code, 3 runs (168 atoms): 227 to 585 s each on 8 vCPUs (AMD EPYC, Intel Xeon).", "the molecule N₂ in each method, with its modes, in our DFT code (2 atoms): 189 s on 8 vCPUs (AMD EPYC).", "the molecule O₂ in each method, in our DFT code (2 atoms): 256 s on 8 vCPUs (AMD EPYC).", "rough r²SCAN relaxations of a search, in our DFT code (168 atoms): 59 s on 8 vCPUs (AMD EPYC).", "single points in HSE06, DD-PBE0, HISS, with the search for lower states, in our DFT code (168 atoms): 66 s on one H200.", "HSE06 relaxation and single point, in our DFT code (168 atoms): 23 s on one H200.", "single points in r²SCAN, HSE06, DD-PBE0, HISS, with the search for lower states, in our DFT code (168 atoms): 127 s on one H200.", "single points in HSE06, with the search for lower states, in our DFT code (168 atoms): 34 s on one H200."]}